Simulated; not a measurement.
{"material": "amorphous Bi₆₇Zr₃₃ oxide", "family": "optical oxide films and glasses", "design": {"base": "Bi", "second": "Zr", "second_percent": 33, "third": null, "third_percent": 0, "fourth": null, "fourth_percent": 0}, "nominal_atomic_percent": {"Bi": 25.14, "O": 62.48, "Zr": 12.38}, "method": "One cell of this glass, which learned potentials quenched from the melt and DFT then relaxed. One cell's values scatter about the glass's. Springs kept the hot anions from pairing. So fast a quench leaves more disorder than a real glass has, and the composition may really crystallise or unmix. VASP then calculated the cells in r²SCAN+rVV10 at one k-point, without spin. A cell counts as relaxed if no force is over 0.15 eV/Å. A learned potential proposes how the ions follow a strain or a field, and directions in which it slides are pinned. That can leave one cell's modulus a fifth too high. The moduli are Voigt's averages, an upper bound. Neighbours are counted within 1.32 times the cation's usual distance to its three nearest anions, and their means are over the cations. The mean bond length averages each kind of bond's median. The formation energy is from the elements' crystals and molecules, whose runs had their own cutoff and k-meshes, with no correction. The electrons' responses are plain r²SCAN's. The spectrum is of independent electrons on a finer mesh, with the empty bands raised by HSE06's shift. Tauc's line is fitted where α is 30,000 to 200,000 per cm, and no gap is given where it ends well below the cells' lowest transitions. The index is at 633 nm, from ε∞ in a finite field, with that spectrum's dispersion.", "check_against_measurements": {"summary": "Against measurements on dense films and bulk glasses of oxides and oxynitrides, this method's mean error, and its root-mean-square error in a change, were: density 1% low and 5% (45 cases); Young's modulus 18% low and 21% (29 cases); index 1% high and 3% (34 cases); dielectric constant κ 3% low and 37% (76 cases); Tauc gap 13% low and 23% (31 cases, and 1 with no value). Over amorphous materials of all sorts, they were 1% high and 2% for 50 bond lengths, and 1% high and 13% for 53 coordination numbers. No formation energy or thermal conductivity was compared.", "properties": {"density": {"bar": "met", "least_change_taken_as_resolved": "12%"}, "Young's modulus": {"bar": "missed, with an error in a change of 21% (23% among films), against a bar of 11% and 64% for predicting no change", "least_change_taken_as_resolved": "26%"}, "refractive index": {"bar": "missed, with an error in a change of 4.1% among films, against a bar of 3.5% and 19% for predicting no change", "least_change_taken_as_resolved": "7%"}, "dielectric constant κ": {"bar": "missed, with an error in a change of 37% (45% among films), against a bar of 15% and 90% for predicting no change", "least_change_taken_as_resolved": "57%"}, "Tauc gap": {"bar": "missed, with an error in a change of 23%, against a bar of 9% and 39% for predicting no change", "least_change_taken_as_resolved": "26%"}, "mean bond length": {"bar": "missed, with an error in a change of 2.7% among films, against a bar of 2% and 22% for predicting no change", "least_change_taken_as_resolved": "4%"}, "mean coordination number": {"bar": "missed, with an error in a change of 13% (15% among films), against a bar of 10% and 69% for predicting no change", "least_change_taken_as_resolved": "17%"}}}, "atoms_in_the_cell": {"Bi": 24, "O": 60, "Zr": 12}, "density_g_per_cm3": 7.895, "youngs_modulus_gpa": 65.917, "mean_coordination": 5.5, "mean_bond_length_angstrom": 2.216, "formation_energy_ev_per_atom": -2.166, "bulk_modulus_gpa": 56.897, "shear_modulus_gpa": 25.219, "failures": [], "structure_from_the_learned_potential": {"cubic_cell_side_angstrom": 11.795, "positions_angstrom": {"Bi": [[0.616, 6.065, 2.082], [1.822, 5.141, 7.539], [9.814, 1.929, 0.576], [11.575, 7.859, 10.212], [5.999, 5.087, 11.639], [10.259, 9.725, 1.198], [10.857, 11.107, 5.436], [1.984, 2.272, 1.38], [0.568, 0.008, 10.828], [6.202, 1.63, 6.465], [9.893, 4.266, 6.625], [3.394, 10.93, 5.911], [6.952, 9.923, 6.063], [6.232, 9.204, 0.581], [8.458, 6.859, 8.619], [2.551, 5.731, 11.086], [1.087, 1.859, 7.738], [8.155, 2.701, 9.196], [3.617, 3.582, 4.879], [11.542, 4.018, 10.414], [2.248, 10.134, 2.259], [9.114, 10.576, 8.737], [8.059, 7.811, 3.356], [9.878, 4.163, 3.116]], "O": [[1.773, 0.028, 0.693], [10.252, 2.462, 9.834], [11.688, 4.077, 7.734], [10.484, 2.065, 2.714], [0.211, 9.719, 11.06], [7.24, 6.789, 11.507], [2.309, 7.095, 3.052], [4.495, 6.971, 4.442], [0.339, 2.282, 0.006], [2.404, 7.359, 9.496], [5.159, 2.674, 8.091], [7.076, 11.04, 10.975], [9.332, 10.299, 6.624], [3.93, 9.011, 1.746], [5.032, 5.079, 2.277], [9.915, 1.13, 5.473], [5.775, 11.137, 1.634], [4.604, 9.804, 9.663], [10.951, 4.512, 4.879], [1.008, 7.059, 0.299], [3.211, 0.024, 3.077], [3.494, 8.828, 6.773], [1.525, 6.44, 5.926], [5.178, 0.995, 10.489], [7.651, 2.19, 11.139], [9.484, 6.795, 2.234], [7.222, 9.772, 8.323], [8.204, 2.986, 3.838], [7.402, 5.752, 3.921], [9.848, 10.862, 3.644], [4.989, 10.417, 4.684], [8.197, 9.373, 1.52], [10.605, 4.712, 0.588], [1.654, 3.003, 9.364], [9.694, 5.812, 10.085], [7.502, 0.716, 8.468], [2.219, 3.211, 6.554], [7.023, 0.416, 4.395], [4.032, 4.383, 9.728], [1.906, 4.61, 1.362], [6.806, 7.811, 5.949], [5.227, 6.795, 8.595], [3.294, 2.539, 11.652], [5.365, 11.489, 7.159], [5.714, 3.888, 4.731], [10.052, 7.98, 11.703], [6.214, 7.781, 2.302], [4.194, 6.647, 0.196], [8.231, 0.778, 1.657], [10.446, 11.682, 0.086], [5.76, 2.032, 2.164], [2.092, 9.558, 4.55], [6.923, 4.582, 9.679], [9.789, 6.259, 7.131], [4.189, 5.052, 6.482], [2.81, 0.854, 8.511], [6.988, 5.043, 6.979], [4.401, 1.536, 5.134], [9.808, 8.576, 8.952], [7.761, 4.56, 1.263]], "Zr": [[8.859, 0.971, 3.663], [5.891, 11.295, 9.294], [9.1, 6.129, 0.308], [2.716, 7.706, 5.055], [4.289, 7.005, 2.298], [3.948, 8.238, 8.683], [6.554, 0.857, 0.407], [6.551, 3.883, 2.847], [6.11, 5.98, 5.452], [5.421, 4.78, 8.273], [5.212, 0.262, 3.339], [3.709, 2.297, 9.705]]}}, "structure_relaxed_by_dft": {"cubic_cell_side_angstrom": 11.414, "positions_angstrom": {"Bi": [[0.417, 6.586, 3.331], [1.716, 5.043, 6.56], [9.696, 1.104, 0.149], [11.295, 7.498, 8.684], [5.505, 4.718, 0.287], [10.391, 8.719, 0.794], [10.458, 9.984, 5.437], [1.887, 1.899, 1.148], [1.08, 11.282, 9.776], [6.29, 1.821, 6.292], [9.301, 4.487, 5.92], [3.268, 11.406, 6.286], [6.561, 9.624, 5.932], [6.105, 8.885, 0.328], [7.895, 6.989, 8.03], [1.756, 5.793, 0.16], [0.442, 1.818, 6.677], [7.721, 3.004, 9.101], [3.736, 3.424, 4.324], [11.181, 3.594, 9.633], [1.917, 10.013, 2.319], [8.56, 10.636, 8.638], [8.128, 7.573, 3.044], [10.3, 3.77, 2.466]], "O": [[2.143, 11.357, 0.245], [9.725, 2.115, 9.149], [11.025, 3.689, 7.156], [10.476, 1.482, 2.18], [1.117, 9.273, 8.696], [6.883, 6.143, 10.956], [2.508, 6.633, 3.967], [4.824, 7.441, 4.715], [0.33, 1.879, 11.025], [1.931, 7.148, 9.945], [4.757, 2.687, 7.57], [6.85, 10.732, 10.602], [8.557, 10.561, 6.407], [3.616, 8.841, 2.303], [5.153, 5.127, 3.141], [10.455, 0.611, 4.904], [5.578, 10.664, 1.555], [4.301, 9.453, 9.854], [10.836, 4.851, 4.567], [1.123, 7.439, 1.384], [3.001, 0.407, 2.784], [3.574, 9.377, 7.036], [2.168, 7.267, 6.881], [4.951, 1.214, 10.4], [7.461, 2.448, 11.112], [9.671, 6.495, 1.914], [6.757, 9.524, 8.185], [8.336, 2.522, 3.826], [7.703, 5.421, 4.142], [9.426, 9.834, 3.601], [4.238, 10.146, 4.686], [8.21, 8.559, 0.976], [10.213, 4.1, 0.283], [1.419, 2.126, 8.634], [9.028, 4.916, 9.529], [7.09, 0.929, 8.447], [1.967, 2.894, 5.669], [6.89, 0.058, 4.226], [2.72, 4.427, 8.378], [0.892, 4.765, 2.313], [7.182, 7.447, 6.022], [4.62, 6.86, 8.421], [2.945, 3.047, 11.128], [5.3, 11.358, 6.925], [5.883, 3.612, 4.907], [10.272, 7.211, 10.689], [6.114, 7.538, 2.225], [3.809, 6.137, 0.775], [8.08, 0.391, 1.601], [10.618, 10.516, 10.94], [5.687, 2.021, 2.233], [1.531, 9.411, 4.508], [5.123, 4.023, 9.72], [9.614, 6.285, 6.911], [3.93, 4.982, 5.924], [3.338, 0.401, 8.607], [6.555, 5.096, 7.076], [4.502, 1.453, 4.94], [9.47, 8.59, 8.274], [7.788, 4.522, 1.509]], "Zr": [[8.817, 0.538, 3.464], [5.305, 11.038, 9.071], [8.846, 5.665, 0.015], [3.016, 8.292, 5.323], [4.197, 6.952, 2.679], [3.171, 8.211, 8.725], [6.325, 0.936, 0.491], [6.875, 3.64, 3.042], [6.01, 5.832, 5.219], [4.712, 4.949, 7.981], [4.979, 0.039, 3.325], [3.479, 2.414, 9.245]]}}, "run_times": ["melt and quench on the learned potential PET-MAD-S 1.6 (with VASP's single points, to correct its pressure), 6 runs (96 to 104 atoms): 3,974 to 6,617 s each on 4 vCPUs (AMD EPYC, Intel Xeon).", "r²SCAN+rVV10 relaxation in VASP, 6 runs (96 to 104 atoms): 923 to 3,665 s each on 16 vCPUs (AMD EPYC, Intel Xeon).", "r²SCAN response to a field in VASP, 4 runs (96 to 104 atoms): 1,089 to 9,413 s each on 16 vCPUs (AMD EPYC, Intel Xeon).", "r²SCAN response to a field in VASP (again, by damped steps, as the Born charges had missed their sum rule), with no result, 2 runs: 2,409 to 3,674 s each on 16 vCPUs (AMD EPYC, Intel Xeon).", "r²SCAN+rVV10 elastic constants in VASP, 6 runs (96 to 104 atoms): 787 to 1,569 s each on 16 vCPUs (AMD EPYC, Intel Xeon).", "HSE06 levels in VASP, 4 runs (96 to 104 atoms): 333 to 404 s each on 16 vCPUs (AMD EPYC, Intel Xeon).", "r²SCAN optical spectrum in VASP, 4 runs (96 to 104 atoms): 634 to 971 s each on 16 vCPUs (AMD EPYC, Intel Xeon).", "r²SCAN response to a field in VASP (again, by damped steps, as the Born charges had missed their sum rule), 2 runs (101 to 104 atoms): 2,618 to 4,024 s each on 16 vCPUs (AMD EPYC, Intel Xeon).", "r²SCAN+rVV10 force constants in VASP, 2 runs (101 to 104 atoms): 788 to 1,597 s each on 16 vCPUs (AMD EPYC)."]}